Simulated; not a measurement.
{"formula": "Ca4FeN4", "space_group": "Ibca", "property": "surface energy and band edges", "of": {"face": "(0 1 1)", "termination": "N, with half a plane of N at 0.22 Å, Ca at 0.52 Å, Fe at 0.73 Å, Ca at 0.95 Å, Ca at 1.27 Å, 2 N at 1.72 Å, 2 Ca at 1.87 Å and N at 1.99 Å beneath it as cut"}, "method": {"name": "r²SCAN on a slab, with HSE06 for the band edges that are marked so", "program": "dft", "known_error": "Magnets with a gap are untested, and on ten faces of other crystals ionisation energies were on average 0.8 eV too low in r²SCAN and 0.4 eV off in HSE06, and up to 1.7 and 1.1 too low."}, "notes": ["The slab was started in the crystal's magnetic order, and no other was tried at the face.", "The band edges are the crystal's own, and leave out the face's states in the gap.", "The moments are sizes, for each element's outermost atoms, however deep those lie. Each is within a sphere whose radius is about 0.4 of its atom's shortest bond, so a change in that bond at the face changes the value by that alone.", "The cut isn't flat, but goes round some atoms.", "The cut breaks 25.2 Ca–N (2.42 to 2.78 Å) bonds per nm², for the two new faces together.", "The slab's atoms weren't shaken in DFT, so any distortion that orders the orbitals at the face may have been missed. In our tests with a U on six faces whose ions have a choice of orbitals, shaking lowered two surface energies, by 12 and 23%.", "The slab is bare and stoichiometric. A learned potential (PET-OMat) chose its cut and starting positions, from which r²SCAN relaxed it, with its middle held. A reconstruction may have been missed.", "The remaining notes are on the crystal's structure and ground state.", "r²SCAN can choose the wrong magnetic order, or give one to a crystal that really has none."], "caution": "Some of these results are doubtful; see the notes after them.", "values": {"surface_energy_J_per_m2": 1.1, "ionisation_energy_eV": 3.4, "electron_affinity_eV": 2.31, "ionisation_energy_hse06_eV": 3.54, "electron_affinity_hse06_eV": 1.84, "gap_at_face_eV": 0.56, "filled_surface_states_above_valence_top_eV": 0.41, "empty_surface_states_below_conduction_bottom_eV": 0.12, "tensile_surface_stress_averaged_over_directions_N_per_m": -0.5, "outer_atoms_move_out_from_slab_middle_A": {"N": -0.38}, "moment_within_spheres_of_topmost_atoms_μB": {"Fe": 1.49}, "their_moment_within_spheres_in_the_crystal_μB": {"Fe": 1.49}}, "structure": {"cell": {"a": 6.826, "b": 6.938, "c": 22.241}, "sites": [["Ca", "8d", 0.25, 0.0021, 0], ["Ca", "8e", 0, 0.25, 0.1107], ["Ca", "16f", 0.1711, 0.1022, 0.3067], ["Fe", "8e", 0, 0.25, 0.4217], ["N", "8e", 0, 0.25, 0.2205], ["N", "8e", 0, 0.25, 0.4992], ["N", "16f", 0.1501, 0.1, 0.8826]], "relaxed_in": "r²SCAN", "starting_structure": "a calculated one from the Open Quantum Materials Database", "slab": {"atoms": 108, "thickness_A": 19.9, "surface_cell": {"a": 6.83, "b": 12.14, "gamma": 73.7}}}, "ground_state": {"method": "r²SCAN", "program": "dft", "energy_above_hull_meV_per_atom": 0, "magnetic_order": "antiferromagnetic"}, "notes_on_the_results": {"notes": ["Relaxing moves Ca atoms by up to 1.3 Å, so the values are of a face that has rearranged, and may no longer end as it was cut.", "The remaining notes are on the crystal's structure and ground state.", "Without a U, the gap in r²SCAN of a compound with moments on an open d shell can be several times too narrow."]}, "run_times": {"this_property": ["The learned potential PET-OMat, first guess at the structure, which DFT may not use (36 atoms): 11 s on 4 vCPUs (AMD EPYC).", "The learned potential PET-OMat, screening and relaxations of candidate slabs, 5 runs: from 97 s (at most 96 atoms, 1 face) to 14 min (at most 200 atoms, 10 faces) on 16 vCPUs, summing to 27 min.", "r²SCAN relaxation in a fixed cell, 6 runs (spin-polarised, cell with vacuum): from 29 s (36 atoms, 9 k-points, 6 steps) to 8.8 min (108 atoms, 8 k-points, 6 steps) on 16 vCPUs (Intel Xeon), summing to 28 min.", "r²SCAN single point, 16 runs (spin-polarised): from 27 s (36 atoms, 24 k-points) to 1.8 h (108 atoms, 40 k-points, cell with vacuum) on 16 vCPUs (Intel Xeon), summing to 2.7 h.", "r²SCAN single point with band energies, 4 runs (spin-polarised): from 12 s (36 atoms, 15 k-points, bands at 1 k-point) to 21 min (108 atoms, 15 k-points, bands at 17 k-points, cell with vacuum) on 16 vCPUs (Intel Xeon), summing to 36 min.", "HSE06 single point with band energies (36 atoms, 15 k-points, bands at 2 k-points, spin-polarised): 90 s on 16 vCPUs (Intel Xeon).", "HSE06 single point, 2 runs (spin-polarised, cell with vacuum): 4.3 min (36 atoms, 9 k-points) and 18 min (72 atoms, 6 k-points) on 16 vCPUs (Intel Xeon).", "HSE06 single point (72 atoms, 6 k-points, spin-polarised, cell with vacuum): 11 min on 32 vCPUs (Intel Xeon).", "Together these used 80 vCPU-hours.", "These runs were for 4 cuts of its faces together."]}}